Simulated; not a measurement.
{"formula": "Ba3BiO6", "space_group": "P2_1/c", "property": "surface energy and work function", "of": {"face": "(0 0 1)", "terminations": ["O, with BaBi at 0.39 Å beneath it as cut", "O, with O at 1.39 Å and 2 Ba at 1.65 Å beneath it as cut"]}, "method": {"name": "r²SCAN on a slab", "program": "dft", "known_error": "In our r²SCAN tests on four faces of Fe and Ni, work functions were 0.25 to 1.0 eV too low, and Fe's mean surface energy matched measurement; other magnets' are untested."}, "notes": ["The slab was started in the crystal's magnetic order, and no other was tried at the face.", "The surface stress is rough: in our test on one face of a metal, it went from 0.8 to 1.9 N/m with the mesh and the thickness.", "The cut breaks 17.1 Ba–O (2.61 to 3.36 Å) and 4.9 Bi–O (2.11 to 2.12 Å) bonds per nm², for the two new faces together.", "The slab's two sides differ, so its energy and stress are their means, and any pair of numbers is in the order of the terminations.", "The slab is bare and stoichiometric. A learned potential (PET-OMat) chose its cut and starting positions, from which r²SCAN relaxed it, with its middle held. A reconstruction may have been missed, and no other thickness was tried.", "The values leave out spin–orbit coupling.", "The remaining notes are on the crystal's structure and ground state.", "r²SCAN can give a metal moments that are too large, or that the real one lacks, and can choose the wrong order."], "caution": "Some of these results are doubtful; see the notes after them.", "structure": {"cell": {"a": 6.299, "b": 6.513, "c": 10.95, "beta": 125.03}, "sites": [["Ba", "2a", 0, 0, 0], ["Ba", "4e", 0.2613, 0.044, 0.7459], ["Bi", "2d", 0.5, 0, 0.5], ["O", "4e", 0.1753, 0.053, 0.2792], ["O", "4e", 0.2745, 0.6803, 0.0434], ["O", "4e", 0.3908, 0.2374, 0.0664]], "relaxed_in": "r²SCAN", "starting_structure": "a calculated one from the Alexandria database", "slab": {"atoms": 40, "thickness_A": 17.9, "surface_cell": {"a": 6.3, "b": 6.51, "gamma": 90.0}}}, "values": {"mean_surface_energy_J_per_m2": 0.28, "work_function_eV": [3.85, 4.0], "mean_tensile_surface_stress_averaged_over_directions_N_per_m": 0.1, "outer_atoms_move_out_from_slab_middle_A": [{"O": 0.26}, {"O": -1.01}]}, "ground_state": {"method": "r²SCAN", "program": "dft", "energy_above_hull_meV_per_atom": 70, "magnetic_order": "ferromagnetic", "kind_of_order_is_decided_in_this_method": false}, "notes_on_the_results": {"notes": ["Relaxing forms new O–O bonds of 1.33 Å.", "It moves O atoms by up to 1.6 Å, so the values are of a face that has rearranged, and may no longer end as it was cut.", "The atoms of so soft a crystal can stay where the learned potential left them, with forces under the limit, so the outer atoms' moves are unsure.", "The remaining notes are on the crystal's structure and ground state.", "The magnetic order is undecided, since the lowest states are too close to rank with confidence.", "The crystal's carriers and moments are those of holes in its anions' p bands. A functional without exact exchange spreads such holes too far, and so can a hybrid on the same symmetric structure. A real crystal would probably trap them, on single anions or in bonds between two, and not be a magnetic metal."]}, "run_times": {"this_property": ["The learned potential PET-OMat, first guess at the structure, which DFT may not use (20 atoms): 14 s on 4 vCPUs (AMD EPYC).", "The learned potential PET-OMat, screening and relaxations of candidate slabs, 3 runs (at most 96 atoms): from 91 s (1 face) to 12 min (14 faces) on 16 vCPUs (AMD EPYC), summing to 16 min.", "r²SCAN relaxation in a fixed cell, 3 runs (40 atoms, 30 k-points, spin-polarised, cell with vacuum): from 3.5 min (7 steps) to 6.9 min (11 steps) on 16 vCPUs, summing to 14 min.", "r²SCAN relaxation in a fixed cell (40 atoms, 36 k-points, spin-polarised, cell with vacuum, 8 steps): 13 s on one H100 GPU.", "r²SCAN single point, 6 runs (spin-polarised): from 79 s (20 atoms, 693 k-points) to 5.6 min (40 atoms, 63 k-points, cell with vacuum) on 16 vCPUs, summing to 20 min.", "r²SCAN single point (20 atoms, 648 k-points, spin-polarised): 5 s on one H100 GPU.", "r²SCAN single point with band energies (40 atoms, 63 k-points, bands at 16 k-points, spin-polarised, cell with vacuum): 6.0 min on 16 vCPUs (Intel Xeon).", "Together these used 15 vCPU-hours and 18 s of an H100.", "These runs were for 4 cuts of its faces together."]}}